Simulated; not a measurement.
{"formula": "Au4Be3", "space_group": "I4/mmm", "property": "plasma frequency and Fermi velocity", "method": {"name": "r²SCAN", "program": "The DFT code and BoltzTraP2 26.3.1", "known_error": "In our tests on 28 metals, its plasma frequencies missed the measured ones by 13% in the median and were mostly too high, most of all in the magnets Fe and FeSn, at 1.7 and 2.6 times the measured."}, "notes": ["BoltzTraP2 interpolated the bands from 3582 irreducible k-points. The sums over the Fermi surface are at 300 K, without spin–orbit coupling. The plasma frequency is Drude's, unscreened. All electrons are taken to have one mean free path λ, which isn't calculated. Correlations that make electrons heavier are left out."], "structure": {"cell": {"a": 2.96, "c": 21.587}, "sites": [["Au", "4e", 0, 0, 0.1666], ["Au", "4e", 0, 0, 0.4345], ["Be", "2a", 0, 0, 0], ["Be", "4e", 0, 0, 0.2782]], "relaxed_in": "r²SCAN", "starting_structure": "a calculated one from the Alexandria database"}, "values": {"plasma_frequency_eV": 7.09, "rms_fermi_velocity_1e5_m_per_s": 11.1, "resistivity_times_mean_free_path_1e-16_ohm_m2": 11.1, "lowest_plasma_frequency_eV": 4.59, "highest_plasma_frequency_eV": 8.06, "resistivity_times_mean_free_path_along_best_axis_1e-16_ohm_m2": 8.73, "resistivity_times_mean_free_path_along_worst_axis_1e-16_ohm_m2": 24.4}, "ground_state": {"method": "r²SCAN", "program": "dft", "energy_above_hull_meV_per_atom": 6, "magnetic_order": "none"}, "notes_on_the_results": {"notes": ["The plasma frequency is 8.06 eV in the ab plane and 4.59 along c, with a root mean square of 7.09. On their own k-mesh, these sums have 0.21 states per eV and atom at the Fermi level.", "The resistivity times λ is 8.73 × 10⁻¹⁶ Ω m² in the ab plane and 24.4 along c, with a harmonic mean of 11.1."]}, "run_times": {"this_property": ["r²SCAN single point with band energies, 2 runs (7 atoms, 484 k-points): 11 s (bands at 106 k-points) and 14 s (bands at 198 k-points) on 4 vCPUs (Intel Xeon).", "r²SCAN single point with band energies, 9 runs (7 atoms, 484 k-points): from 4 s (bands at 320 k-points) to 42 s (bands at 1,275 k-points) on 16 vCPUs, summing to 98 s.", "BoltzTraP2, band interpolation and Boltzmann transport, 4 runs (7 atoms, 5 bands): from 8 s (106 irreducible k-points) to 22 s (1,275 irreducible k-points) on 4 vCPUs (AMD EPYC), summing to 54 s.", "BoltzTraP2, band interpolation and Boltzmann transport (7 atoms, 5 bands, 3,582 irreducible k-points): 64 s on 32 vCPUs (Intel Xeon).", "Together these used 66 vCPU-minutes."]}}